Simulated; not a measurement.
{"formula": "C12H8N2O4Pd", "space_group": "P2_1/c", "property": "effective masses", "method": {"name": "r²SCAN+rVV10 without spin–orbit coupling or phonons, as the bare bands' conductivity masses, averaged over each edge's carriers at 300 K", "program": "The DFT code and BoltzTraP2 26.3.1", "known_error": "We have no test on crystals of molecules or on the edges of a gap that may lie between d levels, whose masses depend strongly on the functional, and whose real carriers often hop as small polarons."}, "notes": ["A carrier's mass is the harmonic mean over directions.", "The distance to the next band is the least at one k-point, among the states within 0.1 eV of the edge.", "Values are capped at 50 mₑ. A heavier mass is only rough, and the interpolation's noise can make it far too light.", "Coordinates of k are in the reciprocal axes of the conventional cell.", "The remaining notes are on the crystal's structure and ground state.", "In a crystal of molecules, the gap in r²SCAN+rVV10 was typically 35 to 45% narrower than by G₀W₀ in our tests."], "structure": {"cell": {"a": 3.576, "b": 12.708, "c": 11.463, "beta": 90.31}, "sites": [["N", "4e", 0.1923, 0.0399, 0.1574], ["H", "4e", 0.2742, 0.2302, 0.7972], ["H", "4e", 0.3256, 0.6083, 0.7166], ["H", "4e", 0.4067, 0.0437, 0.5966], ["H", "4e", 0.4259, 0.6514, 0.0541], ["Pd", "2a", 0, 0, 0], ["C", "4e", 0.0093, 0.2088, 0.0818], ["C", "4e", 0.1761, 0.1442, 0.1783], ["C", "4e", 0.3024, 0.1861, 0.2824], ["C", "4e", 0.3309, 0.5254, 0.7379], ["C", "4e", 0.4597, 0.1195, 0.3656], ["C", "4e", 0.4725, 0.0122, 0.3428], ["O", "4e", 0.0262, 0.6957, 0.9081], ["O", "4e", 0.096, 0.6557, 0.5099]], "relaxed_in": "r²SCAN+rVV10", "starting_structure": "a measured one from the Crystallography Open Database"}, "values": {"electron_mass_mₑ": 2.7, "electron_masses_by_direction_mₑ": {"at 2° from the normal to the bc plane": 1.4, "at 2° from c": 4.7, "along b": 4.9}, "electron_density_of_states_mass_mₑ": 2.8, "effective_density_of_conduction_states_at_300_K_per_cm3": 1.2e+20, "conduction_bottom_at": "zone-boundary point k = (0.5, 0, 0)", "distance_to_the_next_conduction_band_eV": 0.0, "hole_mass_mₑ": 2.4, "hole_masses_by_direction_mₑ": {"along a": 0.82, "along b": "over 50", "along c": "over 50"}, "hole_density_of_states_mass_mₑ": 7.0, "effective_density_of_valence_states_at_300_K_per_cm3": 4.6e+20, "valence_top_at": "zone-boundary point k = (0.5, 0, 0)", "distance_to_the_next_valence_band_eV": 0.0}, "ground_state": {"method": "r²SCAN+rVV10", "program": "dft", "energy_above_hull_meV_per_atom": 230, "magnetic_order": "none"}, "notes_on_the_results": {"notes": ["Holes, whose edge lies at the zone-boundary point k = (0.5, 0, 0): 0.82 mₑ along a, 630 along b and 750 along c, with a harmonic mean of 2.44. Their density-of-states mass, with all bands and valleys, is 6.99 mₑ. At the edge's own wavevector, the next band lies 0.01 eV lower. Among the states within 0.1 eV of the edge, that vertical distance falls to zero."]}, "run_times": {"this_property": ["r²SCAN+rVV10 single point with band energies, 6 runs (54 atoms, 16 k-points): from 12 s (bands at 12 k-points) to 96 s (bands at 191 k-points) on 16 vCPUs, summing to 5.1 min.", "BoltzTraP2, band interpolation and Boltzmann transport (54 atoms, 5 bands, 307 irreducible k-points): 13 s on 4 vCPUs (AMD EPYC).", "Together these used 82 vCPU-minutes."]}}